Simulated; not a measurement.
{"formula": "Gd7O12", "space_group": "R-3", "property": "lattice thermal conductivity", "of": {"temperature_K": 300}, "method": {"name": "the phonons' Boltzmann equation with three-phonon, four-phonon and isotope scattering but none by electrons or spins, and wave-like tunnelling between branches, on forces from r²SCAN", "program": "The DFT code, phono3py 4.13 and FourPhonon 1.3, with our own scripts for the force constants", "known_error": "In our test on six metals, against the lattice's part in published calculations that have the electrons' scattering, three came within 15% and three were about 2 to 4 times too high, and four carbides and nitrides that we checked for their high values were 4 to 9 times too high."}, "notes": ["The conductivity is a mean over directions, for the perfect lattice as it is at 0 K, whether or not that survives to this temperature.", "The force constants were fitted to the forces in 74 randomly displaced supercells, without the long-range forces of Born charges, which need a gap.", "The forces are those of the ferromagnetic state that was calculated, at 0 K. Heat that the spins carry is left out, and so is their scattering of phonons. That scattering would lower the lattice's part, above all where the spins are disordered.", "In r²SCAN the crystal has no gap, or one of under 0.1 eV. Heat that electrons carry, which is most of a good metal's, is left out, and so is their scattering of phonons. In our test, InAs, InSb and black phosphorus, whose calculated gaps are under 0.1 eV, came within 13% of their measured conductivities. Cu, TiC and θ-TaN came within 15% of the lattice's part in published calculations that have that scattering, but W was 4 times as high. Al was about 2 to 3.5 times as high as published even without it. TiN, HfN, TaC and NbC, which were checked for their high values, were 4 to 9 times as high as published lattice parts.", "The strongest bonds set the cubic forces' share, which says little of a loosely held atom.", "The carriers' medians are weighted by the heat that each mode carries, and that of the free path needn't be the product of the other two. These medians follow whichever modes still carry the heat, so more scattering can raise them.", "Branches are counted from the lowest at each wavevector.", "The phonons' mesh has 375 wavevectors, and a listed mode's share of the heat is that of all its equivalent wavevectors together. The modes nearest Γ also stand for the longer waves that the mesh misses, so their shares, and those of the lowest frequencies, depend on the mesh.", "Tunnelling between branches is in the conductivity, and is left out of the shares of the heat and of the medians.", "The grains' walls are taken to scatter every phonon. The values by axis within one grain have the bulk crystal's tunnelling.", "An element's sites are numbered in the order in which the structure lists them.", "The heat capacity and the diffusivity too are the vibrations' alone.", "The supercells' electrons are smeared by 0.2 eV, which weakens any anomaly that comes from the Fermi surface.", "Wavevectors q are in the reciprocal axes of the conventional cell.", "The remaining notes are on the crystal's structure and ground state.", "Without a U, r²SCAN can turn an insulating oxide or halide with moments into a metal.", "r²SCAN can choose the wrong magnetic order in a metal."], "structure": {"cell": {"a": 10.128, "c": 9.418}, "sites": [["Gd", "3a", 0, 0, 0], ["Gd", "18f", 0.0475, 0.2581, 0.6507], ["O", "18f", 0.0373, 0.2206, 0.3987], ["O", "18f", 0.0457, 0.2161, 0.8921]], "relaxed_in": "r²SCAN", "starting_structure": "a guess, made by putting other elements into another crystal's structure, and relaxing or resizing it with learned potentials"}, "values": {"conductivity_W_per_m_K": 3.2, "conductivity_by_axis_W_per_m_K": {"a": 3.2, "b": 3.2, "c": 3.3}, "isotopically_pure_conductivity_W_per_m_K": 3.2, "conductivity_in_100_nm_grains_W_per_m_K": 2.4, "conductivity_by_axis_within_one_100_nm_grain_W_per_m_K": {"a": 2.4, "b": 2.4, "c": 2.5}, "frequency_below_which_heat_is_carried_in_100_nm_grains_cm-1": {"50%": 57, "90%": 143}, "percent_of_heat_by_the_lowest_three_branches_in_100_nm_grains": 68, "lattice_thermal_diffusivity_mm2_per_s": 1.3, "isochoric_heat_capacity_MJ_per_m3_K": 2.42, "heat_carriers": {"median_free_path_nm": 25, "median_speed_km_per_s": 2.6, "median_lifetime_ps": 8.3, "percent_of_heat_capacity_that_carries_half_the_heat": 0.75}, "frequency_below_which_heat_is_carried_cm-1": {"50%": 50, "90%": 120}, "percent_of_heat_by_frequency_cm-1": {"0 to 50": 46, "50 to 100": 39, "100 to 150": 9, "150 to 200": 1, "200 to 250": 0, "250 to 300": 2, "over 300": 4}, "percent_of_heat_by_branch": {"1": 20, "2": 26, "3": 30, "4": 3, "5": 2, "6": 2, "7 to 57": 17}, "modes_that_carry_the_most_heat": [{"branch": 3, "at": "q = (1/5, 0, 0)", "equivalent_wavevectors": 6, "frequency_cm-1": 38, "speed_km_per_s": 4.9, "lifetime_ps": 22, "percent_of_heat": 8.2}, {"branch": 2, "at": "q = (1/5, 0, 0)", "equivalent_wavevectors": 6, "frequency_cm-1": 21, "speed_km_per_s": 2.7, "lifetime_ps": 41, "percent_of_heat": 4.7}, {"branch": 3, "at": "q = (0, 1/5, 1/5)", "equivalent_wavevectors": 6, "frequency_cm-1": 50, "speed_km_per_s": 4.6, "lifetime_ps": 16, "percent_of_heat": 4.6}, {"branch": 3, "at": "q = (1/5, 0, 1/5)", "equivalent_wavevectors": 6, "frequency_cm-1": 51, "speed_km_per_s": 4.6, "lifetime_ps": 14, "percent_of_heat": 4.0}, {"branch": 3, "at": "q = (0, 0, 1/5)", "equivalent_wavevectors": 2, "frequency_cm-1": 38, "speed_km_per_s": 5.2, "lifetime_ps": 28, "percent_of_heat": 3.9}, {"branch": 1, "at": "q = (1/5, 0, 1/5)", "equivalent_wavevectors": 6, "frequency_cm-1": 23, "speed_km_per_s": 2.7, "lifetime_ps": 24, "percent_of_heat": 2.4}, {"branch": 2, "at": "q = (1/5, 0, 1/5)", "equivalent_wavevectors": 6, "frequency_cm-1": 29, "speed_km_per_s": 2.9, "lifetime_ps": 20, "percent_of_heat": 2.1}, {"branch": 2, "at": "q = (0, 1/5, 1/5)", "equivalent_wavevectors": 6, "frequency_cm-1": 29, "speed_km_per_s": 2.8, "lifetime_ps": 20, "percent_of_heat": 2.1}], "heat_capacity_weighted_anharmonic_linewidth_percent_of_frequency": 2.9, "cubic_forces_at_classical_thermal_displacements_percent_of_harmonic": 20, "four_phonon_percent_of_heat_carrying_phonons_scattering": 3, "tunnelling_percent_of_conductivity": 14}, "ground_state": {"method": "r²SCAN", "program": "dft", "energy_above_hull_meV_per_atom": 99, "magnetic_order": "ferromagnetic"}, "notes_on_the_results": {"notes": ["The conductivity would be 3% higher without four-phonon scattering, and unchanged in the relaxation-time approximation.", "Our own correction for the longest sound waves, which phono3py's mesh samples poorly, gives 13% of the conductivity.", "Tunnelling isn't calculated again for the mean values without four-phonon scattering, with one isotope of each element and in grains, but is held at 0.45 W/(m K).", "By the fitted force constants, the lowest optical mode at Γ is 91 cm⁻¹, with 95% of its kinetic energy on Gd (95% on Gd2); and the lowest mode of the waves that double the cell, at q = (1/2, 0, 1/2), is 53 cm⁻¹, moving the atoms mostly perpendicular to c, with 88% of its kinetic energy on Gd (70% on Gd2 and 18% on Gd1) and 12% on O. But a separate calculation by frozen waves gave 41 cm⁻¹ for the lowest mode of the waves that double the cell. So at least one of the two calculations is off there, and the conductivity may be too.", "A separate calculation of its harmonic spectrum, by frozen waves, found no imaginary mode at its own wavevectors."]}, "run_times": {"this_property": ["Drawing of randomly displaced supercells: 3 s on 4 vCPUs (AMD EPYC).", "r²SCAN single point, 78 runs (spin-polarised): from 56 s (57 atoms, 18 k-points) to 7.2 min (95 atoms, 36 k-points) on 16 vCPUs, summing to 3.4 h.", "phono3py and FourPhonon, phonon Boltzmann transport with three-phonon scattering and randomly sampled four-phonon processes, after a fit of force constants to given forces (19 atoms, 375 three-phonon q-points): 3.4 min on 16 vCPUs (AMD EPYC).", "Together these used 55 vCPU-hours."]}}